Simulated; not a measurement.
{"material": "amorphous SiO₂/largely crystalline HfO₂ with an oxide layer of 50% Ge and 50% Lu, at 10.9×10¹⁴ cations/cm²", "family": "thinner and thicker dipole layers between amorphous silica and largely crystalline hafnia", "design": {"dopant": "Ge", "codopant": "Lu", "share": 50, "cations": 12}, "added_cations_1e14_per_cm2": {"Ge": 5.44, "Lu": 5.44}, "method": "Learned potentials made this structure. NEP89 quenched the two films, and PET-MAD relaxed them, and then, with every mass set to 25 u, melted the middle of the stack at 5000 K, held it at 3200 K for 4.5 ps, cooled it to 1400 K in 9 ps and then to 100 K, and relaxed it. r²SCAN at 500 eV (PAW, Γ point, dipole correction) then relaxed it for up to 12 steps, towards 0.12 eV/Å. Atoms tagged 0 stayed where the potentials put them, and those tagged 2 moved as one body. The undoped stacks' and crystalline oxides' values were calculated beforehand in the DFT code, with the same PAW files. A threshold shift is the vacuum step of a blank, which is the same stack with a layer of HfO₂, less this stack's. The blank's layer has as many cations as this one. What HSE06 adds to the blank is taken from a blank with eight. No cell was tested for whether bonds still join the silica to the hafnia.", "check_against_measurements": "At this dose the method failed its check. With La, Al and Y, mean shifts from the blank were 0.37 V off, where predicting no shift gives 0.29, though the three came out in the measured order. From the stack with no layer, which wasn't the check's zero, they were 0.20 V off. The measured values were interpolated or scaled from other doses, and the other elements and quantities are unchecked at this one. No measured shift was compared for Ge. No measured shift was compared for Lu.", "limits": "There is no silicon channel, gate metal or fixed charge, and the layer was put at the interface by hand. The potentials have no explicit long-range electrostatics. PET-MAD's energies favour large dipoles more than r²SCAN's do, so it probably exaggerates differences between layers. The slab's free faces can set its gap. The melt's height is fixed by an assumed volume for each oxide, which the added thickness mostly repeats.", "note": "This is one small glass. Its step scatters from glass to glass by 0.6 to 1.2 V, depending on the layer, so only the mean of many is a prediction. A state's shares are as the DFT code divides it among the atoms, and another division would give other shares.", "zero_of_the_shifts": "The blank only adds HfO₂ to HfO₂, which should shift nothing, yet its vacuum step lies 0.41 ± 0.05 V from that of the stack with no layer, for an unknown cause. So the zero of these shifts is unsure by about that much, and those from the blank were mostly more negative than the measured ones. This layer's mean shift is negative from the blank and positive from the stack with no layer, so the calculation doesn't show which way it moves a threshold.", "threshold_shift_of_all_cells_V": {"mean": -0.181, "standard_error": 0.082, "cells": 127, "mean_from_the_stack_with_no_layer": 0.219}, "r2SCAN": {"vacuum_step_hafnia_less_silica_eV": -0.603, "slab_gap_eV": 3.651, "highest_filled_state_shares": {"O": 0.91, "Si": 0.0, "Hf": 0.04, "Ge": 0.0, "Lu": 0.05}, "lowest_empty_state_shares": {"O": 0.64, "Si": 0.05, "Hf": 0.02, "Ge": 0.25, "Lu": 0.05}, "threshold_shift_V": -1.242, "largest_force_left_eV_per_angstrom": 0.106, "dopants": {"Ge": {"effective_coordination_number": 3.96, "oxygen_bond_angstrom": 1.755, "share_of_its_oxygens_on_Si": 0.32, "share_of_its_oxygens_on_Hf": 0.16}, "Lu": {"effective_coordination_number": 5.87, "oxygen_bond_angstrom": 2.238, "share_of_its_oxygens_on_Si": 0.3, "share_of_its_oxygens_on_Hf": 0.63}}, "Si_O_Si_bridges": 40, "oxygens_on_one_Si": 17, "O_O_bonds": 0}, "structure_from_the_learned_potentials": {"cell_angstrom": [10.5, 10.5, 30.0], "elements": "O O Si O O O O Si Si O O Si O O O Si O O Si Si Si O O Si O O O Si O O Si Si O O O O O Si Si O O O Si Si O O Si O O Si O O O O O O O O O Si O Si Si O O O O Si Si O O Si O Hf O Hf O Hf Hf O O Hf Hf O O O O Hf O O O O O O O Hf O Hf O Hf O Hf O O Hf O O Hf O O O Hf O Hf O O O O O Hf O O O Hf O O O O Hf Hf O Hf Hf Hf O O O Hf O O O O O Hf Ge Lu O O Ge O Ge Lu O O O O O Lu O O O Lu O O O O Ge O O Lu O Lu O Ge O Ge O", "tags": "011101000101001110010010000011001100010010101110111010100001101011110111112211121121222211222112111112122111222222221111121112121221121222211222111111111111111111111111111111111", "positions_angstrom": [[2.293, 9.936, 7.0], [7.99, 3.264, 11.381], [7.493, 7.393, 11.817], [2.506, 5.202, 10.749], [10.026, 10.475, 7.205], [7.393, 0.553, 10.109], [7.614, 9.796, 5.896], [3.198, 8.731, 6.405], [0.568, 2.601, 8.473], [5.546, 2.308, 11.44], [9.346, 1.275, 5.108], [6.432, 3.635, 11.643], [1.461, 1.271, 8.48], [9.196, 4.045, 5.239], [6.22, 4.049, 13.183], [6.875, 5.576, 9.437], [6.952, 8.876, 11.467], [6.15, 9.936, 8.052], [1.002, 10.329, 7.899], [8.96, 3.729, 10.174], [3.392, 6.002, 7.281], [3.493, 7.612, 7.558], [6.433, 6.726, 12.748], [0.441, 7.893, 5.605], [5.853, 1.203, 6.09], [0.282, 7.858, 7.247], [1.754, 5.787, 7.348], [6.083, 5.442, 6.547], [7.608, 6.713, 10.322], [7.937, 0.401, 12.692], [0.398, 6.431, 8.057], [9.341, 2.633, 6.029], [7.978, 4.434, 9.088], [3.531, 2.821, 9.926], [2.081, 8.043, 5.333], [0.166, 2.857, 6.931], [4.703, 9.292, 5.924], [2.899, 4.201, 9.477], [6.062, 10.117, 6.435], [10.09, 9.16, 5.024], [2.955, 4.812, 13.776], [6.029, 2.026, 8.551], [4.197, 1.693, 10.824], [9.2, 10.286, 5.8], [1.027, 9.461, 9.266], [1.41, 3.866, 8.964], [0.173, 8.568, 10.263], [9.614, 5.577, 7.461], [0.812, 8.368, 11.746], [1.512, 6.339, 17.945], [9.783, 2.53, 9.471], [6.267, 6.156, 7.99], [10.088, 0.61, 16.353], [4.55, 5.86, 6.08], [3.222, 2.524, 17.452], [10.116, 6.56, 5.093], [7.469, 5.895, 5.774], [5.995, 3.833, 6.551], [8.076, 2.392, 7.008], [6.072, 0.547, 9.205], [4.673, 0.377, 10.016], [9.087, 5.544, 5.885], [9.122, 8.832, 18.442], [3.85, 4.76, 8.251], [9.323, 9.429, 10.611], [3.851, 7.332, 14.699], [5.9, 4.779, 10.542], [0.034, 7.622, 12.967], [6.465, 2.39, 7.033], [1.062, 2.189, 19.068], [0.743, 6.104, 12.981], [7.969, 10.09, 11.25], [6.299, 4.28, 21.256], [8.222, 0.617, 20.864], [4.638, 0.316, 22.967], [8.13, 1.578, 24.546], [9.221, 8.635, 16.869], [0.954, 8.866, 20.589], [1.436, 5.783, 20.907], [6.376, 2.729, 24.975], [4.004, 1.7, 19.757], [4.663, 0.194, 20.912], [9.876, 4.164, 23.443], [2.127, 0.086, 16.925], [4.638, 5.566, 22.961], [9.883, 0.288, 24.92], [1.127, 0.322, 22.962], [4.632, 6.826, 24.543], [2.412, 1.893, 14.555], [9.923, 4.54, 21.236], [9.886, 7.979, 24.973], [8.134, 8.294, 23.16], [4.635, 8.293, 23.154], [2.757, 9.672, 21.227], [6.475, 6.834, 20.731], [4.631, 1.578, 24.546], [6.335, 1.406, 20.951], [4.802, 5.68, 20.924], [9.669, 3.084, 17.443], [8.541, 6.085, 20.774], [1.036, 3.357, 12.46], [1.128, 1.579, 24.544], [2.824, 5.616, 17.178], [1.127, 3.046, 23.153], [1.129, 6.829, 24.54], [0.11, 9.404, 18.803], [8.161, 2.077, 19.227], [4.126, 0.579, 17.683], [6.387, 0.288, 24.917], [4.63, 3.04, 23.151], [2.88, 5.536, 24.905], [9.883, 9.416, 23.446], [8.126, 5.572, 22.962], [2.879, 4.159, 23.44], [8.128, 3.045, 23.155], [1.122, 5.569, 22.959], [3.132, 6.779, 21.13], [2.803, 4.16, 21.258], [4.772, 9.684, 19.147], [2.749, 3.242, 19.291], [5.537, 7.082, 18.185], [2.88, 7.976, 24.971], [6.347, 4.014, 17.483], [0.601, 9.34, 16.331], [10.273, 7.09, 21.098], [6.381, 5.536, 24.919], [7.944, 9.958, 18.853], [6.38, 7.978, 24.976], [4.909, 5.427, 17.364], [6.386, 9.412, 23.448], [8.138, 0.321, 22.964], [9.872, 3.11, 19.698], [6.376, 8.397, 19.419], [6.379, 4.163, 23.445], [9.674, 1.858, 21.182], [9.878, 2.73, 24.973], [2.88, 0.287, 24.913], [8.132, 6.826, 24.547], [2.879, 2.728, 24.971], [8.748, 4.942, 19.016], [6.359, 9.431, 21.243], [1.132, 8.296, 23.149], [9.877, 5.538, 24.915], [2.883, 9.412, 23.446], [4.51, 8.936, 14.892], [4.854, 5.753, 13.534], [3.246, 9.779, 13.969], [4.692, 9.656, 16.432], [0.981, 4.916, 11.652], [8.354, 4.955, 15.8], [6.733, 0.458, 14.007], [6.784, 3.692, 15.324], [1.327, 4.83, 19.078], [3.145, 1.286, 11.974], [1.489, 7.244, 19.313], [8.969, 7.477, 12.575], [0.475, 8.155, 14.447], [1.81, 6.264, 15.17], [9.76, 9.636, 21.303], [0.221, 7.029, 9.578], [5.19, 1.407, 14.009], [1.118, 2.074, 16.757], [5.954, 1.36, 17.717], [0.129, 5.902, 17.096], [6.132, 9.309, 14.206], [1.653, 7.694, 16.864], [1.857, 3.479, 14.003], [8.399, 7.609, 19.248], [1.004, 3.98, 15.41], [8.147, 1.162, 17.238], [7.464, 1.51, 15.209], [6.119, 2.91, 19.386], [9.997, 4.829, 10.775], [9.248, 4.809, 17.24], [5.271, 5.154, 15.447], [3.551, 0.93, 13.616], [4.436, 4.559, 19.229]]}, "structure_after_r2SCAN": {"cell_angstrom": [10.5, 10.5, 30.0], "elements": "O O Si O O O O Si Si O O Si O O O Si O O Si Si Si O O Si O O O Si O O Si Si O O O O O Si Si O O O Si Si O O Si O O Si O O O O O O O O O Si O Si Si O O O O Si Si O O Si O Hf O Hf O Hf Hf O O Hf Hf O O O O Hf O O O O O O O Hf O Hf O Hf O Hf O O Hf O O Hf O O O Hf O Hf O O O O O Hf O O O Hf O O O O Hf Hf O Hf Hf Hf O O O Hf O O O O O Hf Ge Lu O O Ge O Ge Lu O O O O O Lu O O O Lu O O O O Ge O O Lu O Lu O Ge O Ge O", "tags": "011101000101001110010010000011001100010010101110111010100001101011110111112211121121222211222112111112122111222222221111121112121221121222211222111111111111111111111111111111111", "positions_angstrom": [[2.293, 9.936, 7.0], [7.997, 3.117, 11.285], [7.479, 7.247, 11.839], [2.523, 5.113, 10.766], [10.026, 10.475, 7.205], [7.359, 0.458, 10.12], [7.614, 9.796, 5.896], [3.198, 8.731, 6.405], [0.568, 2.601, 8.473], [5.52, 2.19, 11.37], [9.346, 1.275, 5.108], [6.451, 3.482, 11.575], [1.461, 1.271, 8.48], [9.196, 4.045, 5.239], [6.314, 3.814, 13.134], [6.874, 5.505, 9.424], [6.946, 8.73, 11.443], [6.15, 9.936, 8.052], [1.002, 10.329, 7.899], [8.957, 3.671, 10.123], [3.392, 6.002, 7.281], [3.493, 7.612, 7.558], [6.399, 6.548, 12.724], [0.441, 7.893, 5.605], [5.853, 1.203, 6.09], [0.282, 7.858, 7.247], [1.754, 5.787, 7.348], [6.083, 5.442, 6.547], [7.628, 6.597, 10.331], [7.949, 0.221, 12.671], [0.398, 6.431, 8.057], [9.341, 2.633, 6.029], [7.98, 4.381, 9.033], [3.503, 2.756, 9.886], [2.081, 8.043, 5.333], [0.166, 2.857, 6.931], [4.703, 9.292, 5.924], [2.911, 4.163, 9.47], [6.062, 10.117, 6.435], [10.09, 9.16, 5.024], [2.979, 4.425, 13.695], [6.029, 2.026, 8.551], [4.15, 1.608, 10.776], [9.2, 10.286, 5.8], [1.023, 9.442, 9.268], [1.413, 3.864, 8.948], [0.189, 8.518, 10.27], [9.614, 5.577, 7.461], [0.789, 8.263, 11.764], [1.561, 5.761, 17.928], [9.782, 2.472, 9.436], [6.267, 6.156, 7.99], [10.106, 0.107, 16.301], [4.55, 5.86, 6.08], [3.268, 1.932, 17.419], [10.116, 6.56, 5.093], [7.469, 5.895, 5.774], [5.995, 3.833, 6.551], [8.076, 2.392, 7.008], [6.055, 0.538, 9.203], [4.626, 0.315, 9.936], [9.087, 5.544, 5.885], [9.127, 8.193, 18.429], [3.85, 4.76, 8.251], [9.312, 9.332, 10.576], [3.783, 6.99, 14.528], [5.909, 4.656, 10.504], [0.043, 7.43, 12.955], [6.465, 2.39, 7.033], [1.056, 1.556, 18.975], [0.759, 5.916, 12.936], [7.952, 9.953, 11.219], [6.285, 3.484, 21.225], [8.254, -0.103, 20.848], [4.648, -0.52, 22.928], [8.14, 0.742, 24.507], [9.166, 8.128, 16.84], [0.968, 8.172, 20.566], [1.499, 5.072, 20.887], [6.386, 1.893, 24.936], [3.989, 0.96, 19.72], [4.671, -0.565, 20.867], [9.886, 3.328, 23.405], [2.139, -0.436, 16.861], [4.647, 4.73, 22.923], [9.893, -0.549, 24.881], [1.136, -0.515, 22.924], [4.642, 5.989, 24.504], [2.384, 1.532, 14.47], [9.944, 3.802, 21.2], [9.895, 7.143, 24.934], [8.143, 7.458, 23.121], [4.644, 7.457, 23.116], [2.79, 8.906, 21.19], [6.56, 6.088, 20.734], [4.64, 0.742, 24.507], [6.348, 0.64, 20.88], [4.886, 4.947, 20.897], [9.699, 2.535, 17.386], [8.596, 5.388, 20.776], [1.005, 3.14, 12.349], [1.137, 0.742, 24.506], [2.851, 5.099, 17.085], [1.137, 2.209, 23.114], [1.139, 5.993, 24.501], [0.13, 8.753, 18.771], [8.17, 1.417, 19.172], [4.139, -0.061, 17.668], [6.396, -0.548, 24.879], [4.64, 2.204, 23.112], [2.889, 4.7, 24.866], [9.892, 8.58, 23.408], [8.135, 4.735, 22.924], [2.888, 3.323, 23.402], [8.137, 2.208, 23.116], [1.131, 4.733, 22.921], [3.2, 6.005, 21.143], [2.776, 3.375, 21.232], [4.838, 8.988, 19.083], [2.763, 2.538, 19.294], [5.538, 6.347, 18.268], [2.89, 7.14, 24.932], [6.32, 3.34, 17.392], [0.591, 8.841, 16.377], [10.332, 6.362, 21.07], [6.39, 4.7, 24.88], [7.954, 9.298, 18.881], [6.39, 7.142, 24.938], [4.888, 4.767, 17.36], [6.395, 8.575, 23.41], [8.148, -0.516, 22.926], [9.87, 2.428, 19.648], [6.428, 7.685, 19.421], [6.388, 3.327, 23.407], [9.71, 1.132, 21.109], [9.887, 1.894, 24.934], [2.89, -0.549, 24.875], [8.141, 5.99, 24.508], [2.889, 1.892, 24.932], [8.743, 4.286, 19.019], [6.327, 8.644, 21.231], [1.142, 7.46, 23.11], [9.886, 4.701, 24.876], [2.893, 8.576, 23.407], [4.517, 8.558, 14.738], [4.883, 5.416, 13.519], [3.336, 9.464, 13.766], [4.656, 9.062, 16.352], [0.99, 4.738, 11.622], [8.381, 4.531, 15.843], [6.729, 0.158, 13.959], [6.84, 3.294, 15.279], [1.442, 4.214, 19.015], [3.133, 1.161, 11.933], [1.592, 6.626, 19.322], [8.966, 7.324, 12.582], [0.494, 7.868, 14.455], [1.835, 5.877, 15.124], [9.733, 8.878, 21.257], [0.243, 6.99, 9.576], [5.214, 1.142, 13.93], [1.158, 1.577, 16.661], [5.966, 0.67, 17.668], [0.122, 5.377, 17.178], [6.156, 9.011, 14.139], [1.634, 7.159, 16.866], [1.834, 3.127, 13.905], [8.455, 6.936, 19.225], [0.991, 3.602, 15.322], [8.153, 0.541, 17.191], [7.479, 1.12, 15.207], [6.116, 2.186, 19.335], [9.995, 4.755, 10.744], [9.277, 4.26, 17.262], [5.316, 4.781, 15.43], [3.582, 0.643, 13.529], [4.452, 3.846, 19.211]]}, "run_times": ["melt and quench of 2 cells with the learned potential PET-MAD, 64 runs (177 atoms): 4,263 to 6,006 s each on 4 vCPUs (AMD EPYC).", "r²SCAN relaxation, 127 runs (177 atoms): 154 to 1,325 s each on 16 vCPUs (AMD EPYC, Intel Xeon).", "HSE06 single point, 4 runs (177 atoms): 616 to 988 s each on 16 vCPUs (AMD EPYC, Intel Xeon).", "r²SCAN relaxation (177 atoms): 655 s on 16 vCPUs (Intel Xeon)."]}